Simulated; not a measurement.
{"property": "how strain changes a hop's barrier", "host": "hcp Ru", "formula": "Ru", "defect": "Zn on a site of Ru paired with a vacancy of Ru", "symbol": "Zn_Ru–v_Ru", "method": "Plane-wave PAW DFT, in a supercell of 96 sites with 4×4×4 k-points, Methfessel–Paxton smearing of 0.2 eV and the defect's own symmetry, at 0 K and without vibrations, dispersion or spin–orbit coupling. The starts are the lowest form and the highest saddle of the lowest path for long-range travel that a search with elastic bands had found in r²SCAN, without strain and with an older build. That path keeps the vacancy within 3.8 Å of the guest. PBEsol relaxed the atoms to 0.005 eV/Å without strain, and to 0.01 at each strain of the series. The saddle, to twice those forces, came from a minimum-mode search on 2×2×2 k-points that tested its curvature and order once but not its ends, and was mostly followed by relaxations across that mode and our own Newton steps along it. r²SCAN and RPBE each moved the atoms again, without strain. Each method has its own lattice and elastic constants, and its cutoff's middle is 390 eV in PBEsol, 450 eV in r²SCAN and 390 eV in RPBE. Each relaxed cell was searched for lower electronic states of that symmetry. A strained one starts from the unstrained structure and magnetic order, so another form may come lower under strain. Dipoles come from the stress less the perfect supercell's, averaged over the defect's own symmetry.", "known_error": "This kind missed its check against measurements. The main methods missed five measured migration volumes, all small and four of them in metals, by 93% of their mean size on average, and one in its sign. PBEsol came within 15% on average of ten activation volumes of diffusion in Cu, Ag, Au and Al, but those are mostly the vacancy's formation. Five interstitials' anisotropies at rest in bcc metals came within 4% on average, though four were measured only as one range. No compound or saddle's anisotropy was checked. The k-mesh suits the barrier and the migration volume, in which its error mostly cancels, but is coarse for each state's own relaxation volume and dipole. ", "definitions": "Strain and stress are positive in tension. The conventional cell's a lies along x and its b in the plane of x and y, and tensors are listed as xx, yy, zz, yz, xz and xy. The elastic dipole is minus the formation energy's slope in the strain, with the atoms' chemical potentials fixed. The relaxation volume is that energy's slope in the pressure, where 1 Å³ is 6.24 meV/GPa. It's the crystal's change of volume at a fixed number of sites. An atom's listed neighbours are only its nearest, and may leave out bonds that are over about a tenth longer. So these volumes and the series leave out the new site that a vacancy's atom may take elsewhere, which its formation volume and enthalpy would include. The barrier is the saddle's energy over the lowest form's, which needn't lie beside it, and leaves out the defect's formation. The migration dipole is the saddle's less the mean over the lowest form's orientations, and a positive migration volume means that pressure raises the barrier. Under biaxial strain the crystal is a film on the named plane with a free face, and under uniaxial stress a bar along the named direction with free sides, both by linear elasticity. Slopes are for the printed orientation under each equivalent plane or direction. The series takes at each sign the one that lowers the energy most, as if the defect could turn, and does so for the form and the saddle separately, so it gives the easiest copy of this hop, which needn't be enough for long-range travel. The barrier's slopes hold only while a strain splits the lowest form's orientations by less than kT.", "notes": ["In this host the slopes under biaxial strain or uniaxial stress may depend on the k-mesh. In three of eight repeats on a finer k-mesh in non-cubic metals, a single defect's slope under biaxial strain or uniaxial stress moved by 12 to 17%, while its volume held.", "Another form lay within 0.15 eV of the lowest, and could fall below it under strain."], "host_crystal": {"space_group": "P6_3/mmc", "a_b_c_Å": {"PBEsol": [2.691, 2.691, 4.247], "r²SCAN": [2.704, 2.704, 4.262], "RPBE": [2.734, 2.734, 4.312]}, "volume_per_atom_Å3": {"PBEsol": 13.32, "r²SCAN": 13.49, "RPBE": 13.96}, "bulk_modulus_GPa": {"PBEsol": 347, "r²SCAN": 338, "RPBE": 296}, "elastic_constants_in_PBEsol_GPa": {"C11": 630, "C12": 203, "C13": 189, "C33": 711, "C44": 209, "C66": 214}}, "lowest_form": {"structure_in_PBEsol": {"point_group_within_0.04_Å": "m", "in_words": "One Zn has 11 Ru at 2.62 to 2.74 Å, and lies on a site of Ru, which in the perfect crystal has 12 neighbours at a mean 2.66 Å. A site of Ru, which in the perfect crystal has 12 neighbours at a mean 2.66 Å, is empty, with 1 Zn at 2.57 Å and 11 Ru at 2.60 to 2.69 Å from its middle.", "nearest_atoms_Å": ["Zn -0.66 0.38 -1.03", "Ru 0.66 -1.90 3.15", "Ru 1.98 0.38 3.15", "Ru 0.68 -1.92 -1.08", "Ru 2.00 0.37 -1.08", "Ru -0.66 0.38 3.16", "Ru -0.69 1.94 1.07", "Ru -2.02 -0.37 1.07", "Ru 0.66 -0.38 -3.24", "Ru 2.00 -2.71 1.04", "Ru 3.35 -0.38 1.04", "Ru 2.01 1.94 1.03", "Ru -0.68 -2.71 1.03", "Ru -0.69 1.95 -3.23", "Ru 0.67 2.73 -1.07", "Ru -2.03 -0.37 -3.23", "Ru -2.03 -1.94 -1.07", "Ru -2.05 2.74 -1.09", "Ru -3.40 0.40 -1.09"]}, "Bader_charges_and_volumes_in_PBEsol": "Zn +0.27 e and 11.4 Å³", "elastic_dipole_eV": {"PBEsol": [-9.1, -9.2, -5.6, -0.5, 0.8, -0.1], "r²SCAN": [-8.7, -8.9, -5.4, -0.5, 0.8, -0.1], "RPBE": [-6.9, -7.0, -3.6, -0.3, 0.6, -0.1]}, "relaxation_volume_Å3": {"PBEsol": -3.7, "r²SCAN": -3.7, "RPBE": -3.2}}, "saddle": {"structure_in_PBEsol": {"point_group_within_0.04_Å": "1", "in_words": "One Zn has 10 Ru at 2.48 to 2.75 Å, and lies 0.18 Å from a site of Ru, which in the perfect crystal has 12 neighbours at a mean 2.66 Å. One Ru lies between the sites, with 3 Ru at 2.42 to 2.45 Å and 1 Zn at 2.48 Å. A site of Ru, which in the perfect crystal has 12 neighbours at a mean 2.66 Å, is empty, with 10 Ru at 2.59 to 2.79 Å and 1 Zn at 2.78 Å from its middle. A site of Ru, which in the perfect crystal has 12 neighbours at a mean 2.66 Å, is empty, with 10 Ru at 2.60 to 2.80 Å and 1 Zn at 2.86 Å from its middle.", "nearest_atoms_Å": ["Zn -1.64 0.30 -0.85", "Ru 0.54 -0.11 0.28", "Ru -0.17 -2.13 -0.84", "Ru 2.65 -0.50 1.40", "Ru 1.25 1.94 1.42", "Ru -2.85 -0.50 -2.95", "Ru 1.20 0.28 3.43", "Ru -1.47 1.85 -2.94", "Ru -0.12 -2.00 3.46", "Ru 2.54 -0.47 -2.89", "Ru 1.22 1.81 -2.89", "Ru -4.23 0.29 -0.79", "Ru -1.44 0.28 3.47", "Ru -0.11 -0.47 -2.89", "Ru -2.79 -0.48 1.36", "Ru -2.84 2.64 -0.78", "Ru -1.42 1.80 1.34", "Ru -0.10 2.58 -0.76", "Ru 1.22 -2.79 1.34", "Ru 2.55 -2.02 -0.77"]}, "Bader_charges_and_volumes_in_PBEsol": "Zn +0.23 e and 10.6 Å³; Ru +0.02 e and 16.7 Å³", "elastic_dipole_eV": {"PBEsol": [-2.2, -6.7, -3.9, 2.7, 5.4, 4.1], "r²SCAN": [-1.8, -6.2, -3.4, 2.4, 5.1, 3.9], "RPBE": [-0.6, -4.8, -1.5, 2.3, 4.9, 3.6]}, "relaxation_volume_Å3": {"PBEsol": -2.0, "r²SCAN": -1.8, "RPBE": -1.3}}, "hop": {"largest_moves_between_its_ends": "Ru by (-1.3, -0.8, 2.2) Å", "barrier_eV": {"PBEsol": 2.21, "r²SCAN": 2.14, "RPBE": 2.0}, "migration_dipole_eV": {"PBEsol": [6.9, 2.5, 1.7, 2.7, 5.4, 4.1], "r²SCAN": [7.0, 2.6, 2.1, 2.4, 5.1, 3.9], "RPBE": [6.4, 2.2, 2.1, 2.3, 4.9, 3.6]}, "migration_volume_Å3": {"PBEsol": 1.7, "r²SCAN": 1.9, "RPBE": 2.0}, "slopes_of_the_barrier": {"meV_per_%_of_biaxial_strain": {"(0 0 1)": {"PBEsol": -85, "r²SCAN": -84, "RPBE": -75}}, "meV_per_%_of_strain_under_uniaxial_stress": {"[1 0 0]": {"PBEsol": -59, "r²SCAN": -59, "RPBE": -54}, "[1 1 0]": {"PBEsol": -62, "r²SCAN": -59, "RPBE": -53}, "[0 1 0]": {"PBEsol": 27, "r²SCAN": 25, "RPBE": 24}}}, "classical_rates_with_an_assumed_prefactor_of_1e13_per_s": {"at_400_°C": {"log10_of_hops_per_s": {"PBEsol": -3.5, "r²SCAN": -3.0, "RPBE": -2.0}, "factor_at_1_GPa_of_pressure": {"PBEsol": 0.83, "r²SCAN": 0.82, "RPBE": 0.81}, "range_of_the_methods_in_decades": 1.5}}}, "agreement_of_the_methods": "Each of the defect's volumes and slopes has 3 methods. Of the 7 that aren't close to zero, they agree on every sign, and their range is a median 12% of the largest size.", "series_in_PBEsol": {"hydrostatic_pressure": {"volume_change_%": [-1.5, 0.0, 1.5], "pressure_GPa": [5.41, 0.0, -5.01], "lowest_form": {"mean_distance_from_Zn_to_its_11_nearest_Ru_Å": [2.664, 2.682, 2.699], "mean_distance_from_an_empty_site_of_Ru_to_its_neighbours_Å": [2.625, 2.643, 2.662]}, "saddle": {"mean_distance_from_Zn_to_its_10_nearest_Ru_Å": [2.605, 2.622, 2.64], "mean_distance_from_an_empty_site_of_Ru_to_its_neighbours_less_any_that_has_left_its_site_Å": [2.673, 2.689, 2.705]}, "barrier_eV": [2.265, 2.208, 2.152]}, "biaxial_strain_on_(0 0 1)": {"strain_%": [-2.0, -1.0, 0.0, 1.0, 2.0], "stress_GPa": [-16.55, -7.79, 0.0, 6.87, 12.88], "volume_change_per_unit_strain": 1.47, "lowest_form": {"mean_distance_from_Zn_to_its_11_nearest_Ru_Å": [2.647, 2.664, 2.682, 2.7, 2.719], "mean_distance_from_an_empty_site_of_Ru_to_its_neighbours_Å": [2.611, 2.627, 2.643, 2.659, 2.677]}, "saddle": {"mean_distance_from_Zn_to_its_10_nearest_Ru_Å": [2.596, 2.608, 2.622, 2.636, 2.652], "mean_distance_from_an_empty_site_of_Ru_to_its_neighbours_less_any_that_has_left_its_site_Å": [2.657, 2.673, 2.689, 2.705, 2.722]}, "barrier_eV": [2.336, 2.285, 2.208, 2.118, 2.022]}, "uniaxial_stress_along_[1 0 0]_unless_another_is_named": {"strain_%": [-1.0, 0.0, 1.0], "stress_GPa": [-5.65, 0.0, 5.15], "volume_change_per_unit_strain": 0.54, "lowest_form": {"direction": ["[1 1 0]", null, "[1 0 0]"], "mean_distance_from_Zn_to_its_11_nearest_Ru_Å": [2.676, 2.682, 2.689], "mean_distance_from_an_empty_site_of_Ru_to_its_neighbours_Å": [2.637, 2.643, 2.649]}, "saddle": {"direction": ["[0 1 0]", null, "[1 1 0]"], "mean_distance_from_Zn_to_its_10_nearest_Ru_Å": [2.62, 2.622, 2.629], "mean_distance_from_an_empty_site_of_Ru_to_its_neighbours_less_any_that_has_left_its_site_Å": [2.682, 2.689, 2.694]}, "barrier_eV": [2.18, 2.208, 2.143]}}, "run_times": ["PBEsol relaxation and search for lower states of the perfect supercell, in the DFT code (96 atoms): 56 s on 32 vCPUs (AMD EPYC).", "PBEsol relaxation and search for lower states, in the DFT code (95 atoms): 323 s on 32 vCPUs (AMD EPYC).", "PBEsol relaxations and searches for lower states under strain of the perfect supercell, in the DFT code, 5 runs (96 atoms): 111 to 219 s each on 32 vCPUs (AMD EPYC).", "PBEsol relaxations and searches for lower states under strain, in the DFT code, 3 runs (95 atoms): 764 to 1,590 s each on 32 vCPUs (AMD EPYC).", "PBEsol saddle search, in the DFT code (95 atoms): 519 s on 32 vCPUs (AMD EPYC).", "PBEsol saddle search and search for lower states, in the DFT code (95 atoms): 641 s on 32 vCPUs (AMD EPYC).", "PBEsol saddle searches and searches for lower states under strain, in the DFT code, 3 runs (95 atoms): 979 to 1,816 s each on 32 vCPUs (AMD EPYC).", "r²SCAN relaxation and search for lower states of the perfect supercell, in the DFT code (96 atoms): 87 s on 32 vCPUs (AMD EPYC).", "r²SCAN relaxation and search for lower states, in the DFT code (95 atoms): 652 s on 32 vCPUs (AMD EPYC).", "r²SCAN saddle search and search for lower states, in the DFT code (95 atoms): 1,423 s on 32 vCPUs (AMD EPYC).", "RPBE relaxation and search for lower states of the perfect supercell, in the DFT code (96 atoms): 60 s on 32 vCPUs (AMD EPYC).", "RPBE relaxation and search for lower states, in the DFT code (95 atoms): 438 s on 32 vCPUs (Intel Xeon).", "RPBE saddle search and search for lower states, in the DFT code (95 atoms): 525 s on 32 vCPUs (AMD EPYC)."]}